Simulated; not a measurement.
{"series": "W through monolayer h-BN with no defect, under biaxial tension", "what_changes": "the strain", "about": "These values are gathered from the members' own records, and the series may have further members that aren't given here. A pair of members is compared in the methods that have both. The methods disagree on it if two put it in opposite orders, each by more than any stated margin, and it's otherwise too close to tell if one is within that margin. Signs are counted likewise. A percentage is null where the mean size is within the margin. Agreement between methods doesn't show that they're right.", "quantities": [{"quantity": "the barrier for one neutral atom to pass through, from where it lands on the upper face (0 where it falls into the opening; a low one can hide a deep trap, as it leaves out the energy to get away), in eV", "methods_and_checks": ["Plane-wave PAW DFT in our DFT code, on a neutral, free-standing sheet. r²SCAN+rVV10 (in TaS₂ and NbS₂, rev-vdW-DF2) relaxed the minima and paths, which the learned potential PET-MAD-S 1.6 proposed, and the other functionals are single points at its structures. The barriers are unchecked, as we found no measured one for a metal's passage through a known opening. Against related measurements, mostly on supported sheets or bulk crystals, r²SCAN+rVV10 missed two of our marks. Taking a top under the free atom's energy plus 0.3 eV as passable, it gave 4 of 5 reported outcomes (3 of them inferred with DFT's help), but not the only one that was blocked, Au at bilayer silica. For K on graphene it gave a binding 46% (0.46 eV) stronger, and a height just over 7% lower, than those on graphite, against marks of 25% and 7%. It met our marks on 6 bond lengths in graphene's holes (1.2% off on average; 4 are EXAFS fits of N-doped carbon powders) and on adatoms' sites and magnetism (5 of 6 right, but not Co's site). The search can miss a lower path or minimum. A second one, with other random starts and twice the effort, moved 5 of 58 random cases' barriers by over 0.1 eV: one down by 0.4 eV (53%), and four up by 8 to 14%. Another learned potential led DFT to a barrier over 0.1 eV lower in 2 of 27 (by 4 to 5%), and to such a deeper minimum in 1 of 28 (by 7% of its binding). Cells about twice as large moved 10 barriers by 0.05 eV on average (1.5% of their mean, but 45% of the smallest), and their binding energies by up to 7%, though the cases that depend most on the k-mesh weren't among them. In 4 cases VASP, on the same structures, differed by up to 0.02 eV in the barrier (at most 8%) and up to 0.13 eV in the binding energy (29% of that one)."], "members": [{"member": "0%", "note": "In r²SCAN+rVV10 the cell's moment is 6 μB at the upper landing and 0 at the top, so the barrier assumes that the spin changes freely on the way.", "r²SCAN+rVV10": 4.38, "HSE06+rVV10": 4.7, "rev-vdW-DF2": 3.53, "RPBE": 3.78}, {"member": "2%", "note": "In r²SCAN+rVV10 the cell's moment is 6 μB at the upper landing and 2 at the top, so the barrier assumes that the spin changes freely on the way. The top is a crossing of two electronic states, and not a smooth saddle. Other functionals would put that crossing elsewhere, so their single points there are probably too low.", "r²SCAN+rVV10": 4.11, "HSE06+rVV10": 4.33, "rev-vdW-DF2": 3.51, "RPBE": 3.98}, {"member": "4%", "note": "In r²SCAN+rVV10 the cell's moment is 6 μB at the upper landing and 0 at the top, so the barrier assumes that the spin changes freely on the way.", "r²SCAN+rVV10": 3.2, "HSE06+rVV10": 3.31, "rev-vdW-DF2": 2.62, "RPBE": 3.22}, {"member": "6%", "note": "In r²SCAN+rVV10 the cell's moment is 6 μB at the upper landing and 0 at the top, so the barrier assumes that the spin changes freely on the way.", "r²SCAN+rVV10": 1.94, "HSE06+rVV10": 1.96, "rev-vdW-DF2": 1.48, "RPBE": 2.2}], "agreement": {"margin": 0.1, "all methods": {"on_each_member's_sign": {"agree": 4, "disagree": 0}, "on_each_pair's_order": {"agree": 5, "disagree": 1}}, "HSE06+rVV10 against r²SCAN+rVV10": {"on_each_member's_sign": {"agree": 4, "disagree": 0}, "on_each_pair's_order": {"agree": 6, "disagree": 0}, "mean_difference": 0.167, "mean_absolute_difference_as_percent_of_the_mean_size": 4.9, "mean_absolute_difference_in_changes_between_members_as_percent_of_their_mean_size": 12.3}, "rev-vdW-DF2 against r²SCAN+rVV10": {"on_each_member's_sign": {"agree": 4, "disagree": 0}, "on_each_pair's_order": {"agree": 5, "disagree": 0, "too_close_to_tell": 1}, "mean_difference": -0.623, "mean_absolute_difference_as_percent_of_the_mean_size": 18.3, "mean_absolute_difference_in_changes_between_members_as_percent_of_their_mean_size": 14.5}, "RPBE against r²SCAN+rVV10": {"on_each_member's_sign": {"agree": 4, "disagree": 0}, "on_each_pair's_order": {"agree": 5, "disagree": 1}, "mean_difference": -0.113, "mean_absolute_difference_as_percent_of_the_mean_size": 7.4, "mean_absolute_difference_in_changes_between_members_as_percent_of_their_mean_size": 33.2}}}, {"quantity": "the atom's binding energy in the deepest minimum that was found at the opening with the sheet's atoms in their places, from the free atom (positive where it binds), in eV", "methods_and_checks": ["Plane-wave PAW DFT in our DFT code, on a neutral, free-standing sheet. r²SCAN+rVV10 (in TaS₂ and NbS₂, rev-vdW-DF2) relaxed the minima and paths, which the learned potential PET-MAD-S 1.6 proposed, and the other functionals are single points at its structures. The barriers are unchecked, as we found no measured one for a metal's passage through a known opening. Against related measurements, mostly on supported sheets or bulk crystals, r²SCAN+rVV10 missed two of our marks. Taking a top under the free atom's energy plus 0.3 eV as passable, it gave 4 of 5 reported outcomes (3 of them inferred with DFT's help), but not the only one that was blocked, Au at bilayer silica. For K on graphene it gave a binding 46% (0.46 eV) stronger, and a height just over 7% lower, than those on graphite, against marks of 25% and 7%. It met our marks on 6 bond lengths in graphene's holes (1.2% off on average; 4 are EXAFS fits of N-doped carbon powders) and on adatoms' sites and magnetism (5 of 6 right, but not Co's site). The search can miss a lower path or minimum. A second one, with other random starts and twice the effort, moved 5 of 58 random cases' barriers by over 0.1 eV: one down by 0.4 eV (53%), and four up by 8 to 14%. Another learned potential led DFT to a barrier over 0.1 eV lower in 2 of 27 (by 4 to 5%), and to such a deeper minimum in 1 of 28 (by 7% of its binding). Cells about twice as large moved 10 barriers by 0.05 eV on average (1.5% of their mean, but 45% of the smallest), and their binding energies by up to 7%, though the cases that depend most on the k-mesh weren't among them. In 4 cases VASP, on the same structures, differed by up to 0.02 eV in the barrier (at most 8%) and up to 0.13 eV in the binding energy (29% of that one)."], "members": [{"member": "0%", "r²SCAN+rVV10": 0.34, "HSE06+rVV10": 0.32, "rev-vdW-DF2": 0.35, "RPBE": -0.12}, {"member": "2%", "note": "The top is a crossing of two electronic states, and not a smooth saddle. Other functionals would put that crossing elsewhere, so their single points there are probably too low.", "r²SCAN+rVV10": 0.37, "HSE06+rVV10": 0.36, "rev-vdW-DF2": 0.39, "RPBE": -0.09}, {"member": "4%", "r²SCAN+rVV10": 0.42, "HSE06+rVV10": 0.4, "rev-vdW-DF2": 0.44, "RPBE": -0.06}, {"member": "6%", "r²SCAN+rVV10": 0.48, "HSE06+rVV10": 0.45, "rev-vdW-DF2": 0.5, "RPBE": -0.01}], "agreement": {"margin": 0.1, "all methods": {"on_each_member's_sign": {"agree": 0, "disagree": 1, "too_close_to_tell": 3}, "on_each_pair's_order": {"agree": 1, "disagree": 0, "too_close_to_tell": 5}}, "HSE06+rVV10 against r²SCAN+rVV10": {"on_each_member's_sign": {"agree": 4, "disagree": 0}, "on_each_pair's_order": {"agree": 1, "disagree": 0, "too_close_to_tell": 5}, "mean_difference": -0.02, "mean_absolute_difference_as_percent_of_the_mean_size": 5.0, "mean_absolute_difference_in_changes_between_members_as_percent_of_their_mean_size": null}, "rev-vdW-DF2 against r²SCAN+rVV10": {"on_each_member's_sign": {"agree": 4, "disagree": 0}, "on_each_pair's_order": {"agree": 2, "disagree": 0, "too_close_to_tell": 4}, "mean_difference": 0.0175, "mean_absolute_difference_as_percent_of_the_mean_size": 4.3, "mean_absolute_difference_in_changes_between_members_as_percent_of_their_mean_size": null}, "RPBE against r²SCAN+rVV10": {"on_each_member's_sign": {"agree": 0, "disagree": 1, "too_close_to_tell": 3}, "on_each_pair's_order": {"agree": 1, "disagree": 0, "too_close_to_tell": 5}, "mean_difference": -0.472, "mean_absolute_difference_as_percent_of_the_mean_size": 117.4, "mean_absolute_difference_in_changes_between_members_as_percent_of_their_mean_size": null}}}]}